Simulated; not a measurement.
{"material": "amorphous Nb₅₀Ti₅₀ oxide", "family": "optical oxide films and glasses", "design": {"base": "Ti", "second": "Nb", "second_percent": 50, "third": null, "third_percent": 0, "fourth": null, "fourth_percent": 0}, "nominal_atomic_percent": {"Nb": 15.38, "O": 69.23, "Ti": 15.38}, "method": "One cell of this glass, which learned potentials quenched from the melt and DFT then relaxed. One cell's values scatter about the glass's. Springs kept the hot anions from pairing. So fast a quench leaves more disorder than a real glass has, and the composition may really crystallise or unmix. VASP then calculated the cells in r²SCAN+rVV10 at one k-point, without spin. A cell counts as relaxed if no force is over 0.15 eV/Å. A learned potential proposes how the ions follow a strain or a field, and directions in which it slides are pinned. That can leave one cell's modulus a fifth too high. The moduli are Voigt's averages, an upper bound. Neighbours are counted within 1.32 times the cation's usual distance to its three nearest anions, and their means are over the cations. The mean bond length averages each kind of bond's median. The formation energy is from the elements' crystals and molecules, whose runs had their own cutoff and k-meshes, with no correction. The electrons' responses are plain r²SCAN's. The spectrum is of independent electrons on a finer mesh, with the empty bands raised by HSE06's shift. Tauc's line is fitted where α is 30,000 to 200,000 per cm, and no gap is given where it ends well below the cells' lowest transitions. The index is at 633 nm, from ε∞ in a finite field, with that spectrum's dispersion.", "check_against_measurements": {"summary": "Against measurements on dense films and bulk glasses of oxides and oxynitrides, this method's mean error, and its root-mean-square error in a change, were: density 1% low and 5% (45 cases); Young's modulus 18% low and 21% (29 cases); index 1% high and 3% (34 cases); dielectric constant κ 3% low and 37% (76 cases); Tauc gap 13% low and 23% (31 cases, and 1 with no value). Over amorphous materials of all sorts, they were 1% high and 2% for 50 bond lengths, and 1% high and 13% for 53 coordination numbers. No formation energy or thermal conductivity was compared.", "properties": {"density": {"bar": "met", "least_change_taken_as_resolved": "12%"}, "Young's modulus": {"bar": "missed, with an error in a change of 21% (23% among films), against a bar of 11% and 64% for predicting no change", "least_change_taken_as_resolved": "26%"}, "refractive index": {"bar": "missed, with an error in a change of 4.1% among films, against a bar of 3.5% and 19% for predicting no change", "least_change_taken_as_resolved": "7%"}, "dielectric constant κ": {"bar": "missed, with an error in a change of 37% (45% among films), against a bar of 15% and 90% for predicting no change", "least_change_taken_as_resolved": "57%"}, "Tauc gap": {"bar": "missed, with an error in a change of 23%, against a bar of 9% and 39% for predicting no change", "least_change_taken_as_resolved": "26%"}, "mean bond length": {"bar": "missed, with an error in a change of 2.7% among films, against a bar of 2% and 22% for predicting no change", "least_change_taken_as_resolved": "4%"}, "mean coordination number": {"bar": "missed, with an error in a change of 13% (15% among films), against a bar of 10% and 69% for predicting no change", "least_change_taken_as_resolved": "17%"}}}, "atoms_in_the_cell": {"Nb": 16, "O": 72, "Ti": 16}, "density_g_per_cm3": 4.265, "youngs_modulus_gpa": 92.416, "mean_coordination": 5.531, "mean_bond_length_angstrom": 1.945, "formation_energy_ev_per_atom": -3.043, "static_dielectric_constant": 30.198, "refractive_index": 2.328, "tauc_gap_ev": 4.011, "bulk_modulus_gpa": 77.189, "shear_modulus_gpa": 35.532, "electronic_dielectric_constant": 5.101, "hse06_gap_between_levels_at_gamma_ev": 4.115, "failures": [], "structure_from_the_learned_potential": {"cubic_cell_side_angstrom": 10.956, "positions_angstrom": {"Nb": [[0.984, 5.35, 3.143], [4.342, 5.495, 8.82], [8.082, 9.537, 1.567], [3.376, 4.133, 1.041], [8.099, 9.647, 4.663], [10.427, 7.293, 5.089], [0.273, 10.776, 4.534], [0.926, 1.316, 1.572], [1.647, 3.52, 7.334], [4.783, 8.124, 2.122], [1.677, 0.347, 9.078], [7.18, 2.264, 4.723], [4.543, 0.805, 2.59], [7.239, 7.089, 6.704], [9.601, 6.865, 0.62], [9.249, 0.952, 7.543]], "O": [[5.364, 3.995, 8.396], [8.52, 10.695, 2.953], [5.247, 1.384, 0.849], [10.881, 7.114, 6.953], [6.044, 9.951, 9.452], [4.298, 1.392, 4.41], [9.123, 6.394, 4.107], [1.84, 9.353, 9.075], [0.3, 2.769, 6.131], [2.922, 4.956, 7.58], [9.744, 0.247, 5.653], [7.833, 2.25, 6.977], [0.032, 0.324, 8.125], [8.29, 8.135, 10.724], [8.07, 10.943, 0.331], [4.592, 9.081, 7.62], [8.907, 3.04, 4.643], [1.284, 8.46, 0.411], [7.216, 0.401, 5.078], [4.229, 3.095, 2.603], [2.625, 10.735, 7.375], [3.002, 7.406, 6.086], [6.567, 9.043, 5.912], [1.771, 0.662, 5.095], [0.328, 5.311, 4.964], [5.275, 0.694, 7.061], [7.448, 8.511, 3.312], [1.624, 2.362, 8.69], [1.025, 7.344, 3.751], [3.708, 9.91, 5.18], [6.967, 4.248, 3.184], [3.2, 7.361, 8.9], [4.337, 7.568, 3.987], [5.86, 3.073, 5.679], [6.276, 8.834, 0.944], [0.072, 1.623, 3.452], [1.156, 0.341, 10.894], [3.534, 1.026, 9.472], [1.87, 3.602, 3.951], [1.926, 2.863, 1.007], [7.169, 8.167, 8.231], [0.581, 10.383, 2.551], [2.701, 5.413, 2.171], [3.21, 4.858, 10.24], [3.91, 9.844, 10.899], [6.296, 1.607, 9.299], [8.383, 5.924, 1.524], [4.037, 4.915, 4.839], [1.149, 9.193, 5.426], [10.009, 9.06, 4.205], [5.653, 6.652, 9.816], [5.248, 4.255, 0.669], [10.651, 4.17, 2.703], [2.769, 0.736, 2.195], [5.917, 6.62, 2.321], [9.796, 8.62, 1.604], [0.246, 6.494, 1.609], [3.838, 7.346, 0.757], [5.09, 10.027, 2.761], [3.086, 2.567, 6.254], [5.376, 6.432, 7.163], [10.183, 1.784, 0.903], [0.148, 4.528, 8.021], [6.475, 1.756, 2.996], [9.23, 1.935, 9.19], [8.088, 10.587, 7.796], [6.531, 6.408, 4.975], [2.706, 8.806, 2.643], [8.404, 5.768, 7.332], [8.749, 8.138, 5.939], [10.033, 6.256, 9.866], [7.701, 3.022, 0.646]], "Ti": [[6.293, 3.229, 1.733], [6.57, 8.19, 10.039], [6.174, 10.01, 7.495], [10.693, 3.188, 4.437], [3.549, 3.22, 4.465], [4.988, 0.43, 10.225], [3.484, 0.608, 5.993], [7.372, 6.017, 3.245], [2.901, 8.713, 7.528], [10.105, 5.938, 8.083], [2.724, 8.577, 4.538], [2.895, 8.44, 10.477], [8.662, 1.692, 10.881], [4.571, 6.444, 5.454], [6.099, 2.374, 7.707], [0.884, 8.56, 2.103]]}}, "structure_relaxed_by_dft": {"cubic_cell_side_angstrom": 10.984, "positions_angstrom": {"Nb": [[0.982, 5.394, 3.171], [4.355, 5.525, 8.816], [8.107, 9.54, 1.584], [3.376, 4.147, 1.035], [8.143, 9.703, 4.682], [10.475, 7.333, 5.135], [0.272, 10.791, 4.524], [0.957, 1.283, 1.56], [1.651, 3.526, 7.324], [4.769, 8.156, 2.109], [1.675, 0.339, 9.085], [7.201, 2.28, 4.751], [4.566, 0.803, 2.608], [7.275, 7.145, 6.683], [9.627, 6.883, 0.611], [9.256, 0.955, 7.56]], "O": [[5.382, 4.018, 8.401], [8.554, 10.725, 2.972], [5.255, 1.365, 0.864], [10.934, 7.174, 7.012], [6.087, 9.982, 9.472], [4.297, 1.395, 4.427], [9.149, 6.445, 4.176], [1.864, 9.37, 9.112], [0.316, 2.768, 6.116], [2.928, 4.959, 7.59], [9.772, 0.244, 5.651], [7.825, 2.249, 6.982], [0.001, 0.335, 8.171], [8.324, 8.153, 10.741], [8.081, 10.978, 0.368], [4.579, 9.138, 7.637], [8.931, 3.026, 4.655], [1.307, 8.447, 0.407], [7.245, 0.41, 5.102], [4.23, 3.099, 2.619], [2.587, 10.765, 7.38], [3.022, 7.441, 6.099], [6.591, 9.059, 5.926], [1.779, 0.639, 5.084], [0.387, 5.383, 5.011], [5.262, 0.684, 7.055], [7.507, 8.536, 3.332], [1.647, 2.353, 8.679], [1.03, 7.377, 3.754], [3.726, 9.937, 5.188], [6.981, 4.28, 3.222], [3.198, 7.37, 8.901], [4.331, 7.578, 3.979], [5.853, 3.078, 5.698], [6.317, 8.832, 0.954], [0.073, 1.608, 3.433], [1.155, 0.307, 10.924], [3.518, 0.966, 9.545], [1.85, 3.61, 3.976], [1.955, 2.847, 1.008], [7.154, 8.173, 8.246], [0.587, 10.403, 2.542], [2.685, 5.411, 2.187], [3.249, 4.879, 10.266], [3.973, 9.8, 10.954], [6.231, 1.602, 9.289], [8.411, 5.961, 1.552], [4.026, 4.93, 4.851], [1.154, 9.198, 5.434], [10.064, 9.084, 4.194], [5.643, 6.689, 9.826], [5.259, 4.266, 0.704], [10.647, 4.209, 2.761], [2.781, 0.734, 2.225], [5.95, 6.668, 2.348], [9.835, 8.653, 1.577], [0.23, 6.525, 1.642], [3.829, 7.319, 0.775], [5.104, 10.043, 2.764], [3.088, 2.568, 6.253], [5.391, 6.466, 7.168], [10.247, 1.836, 0.903], [0.133, 4.534, 7.993], [6.471, 1.772, 3.025], [9.165, 1.896, 9.223], [8.101, 10.606, 7.785], [6.535, 6.442, 4.985], [2.712, 8.829, 2.646], [8.464, 5.833, 7.301], [8.814, 8.232, 5.99], [10.069, 6.22, 9.909], [7.703, 2.995, 0.674]], "Ti": [[6.313, 3.263, 1.781], [6.587, 8.213, 10.062], [6.178, 10.038, 7.513], [10.728, 3.159, 4.408], [3.549, 3.233, 4.459], [5.026, 0.431, 10.254], [3.492, 0.605, 5.998], [7.395, 6.067, 3.256], [2.891, 8.74, 7.545], [10.144, 5.965, 8.105], [2.737, 8.604, 4.547], [2.925, 8.436, 10.498], [8.713, 1.689, 10.962], [4.585, 6.463, 5.46], [6.086, 2.396, 7.697], [0.881, 8.568, 2.095]]}}, "run_times": ["melt and quench on the learned potential PET-MAD-S 1.6 (with VASP's single points, to correct its pressure), 6 runs (104 atoms): 4,145 to 6,263 s each on 4 vCPUs (AMD EPYC, Intel Xeon).", "r²SCAN+rVV10 relaxation in VASP, 6 runs (104 atoms): 454 to 1,644 s each on 16 vCPUs (AMD EPYC, Intel Xeon).", "r²SCAN response to a field in VASP, 4 runs (104 atoms): 1,837 to 4,402 s each on 16 vCPUs (AMD EPYC, Intel Xeon).", "r²SCAN response to a field in VASP (again, by damped steps, as the Born charges had missed their sum rule) (104 atoms): 4,666 s on 16 vCPUs (AMD EPYC).", "r²SCAN+rVV10 force constants in VASP, 4 runs (104 atoms): 670 to 1,038 s each on 16 vCPUs (AMD EPYC, Intel Xeon).", "r²SCAN+rVV10 elastic constants in VASP, 6 runs (104 atoms): 879 to 4,014 s each on 16 vCPUs (AMD EPYC, Intel Xeon).", "HSE06 levels in VASP, 4 runs (104 atoms): 205 to 499 s each on 16 vCPUs (AMD EPYC, Intel Xeon).", "r²SCAN optical spectrum in VASP, 4 runs (104 atoms): 530 to 1,083 s each on 16 vCPUs (AMD EPYC, Intel Xeon)."]}